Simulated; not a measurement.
{"material": "amorphous SiO₂/largely crystalline HfO₂ with an oxide layer of 75% Zr and 25% Y", "family": "dipole layers between amorphous silica and largely crystalline hafnia", "design": {"dopant": "Y", "codopant": "Zr", "share": 75}, "added_cations_1e14_per_cm2": {"Y": 1.81, "Zr": 5.44}, "method": "Learned potentials made this structure. NEP89 quenched the two films, and PET-MAD relaxed them, and then, with every mass set to 25 u, melted the middle of the stack at 5000 K, held it at 3200 K for 4.5 ps, cooled it to 1400 K in 9 ps and then to 100 K, and relaxed it. r²SCAN at 500 eV (PAW, Γ point, dipole correction) then relaxed it for up to 12 steps, towards 0.12 eV/Å. Atoms tagged 0 stayed where the potentials put them, and those tagged 2 moved as one body. The undoped stacks' and crystalline oxides' values were calculated beforehand in the DFT code, with the same PAW files. A threshold shift is the vacuum step of a blank, which is the same stack with a layer of HfO₂, less this stack's.", "check_against_measurements": "This method missed its check: for six elements, differences between mean shifts were 0.32 V off, where 0.25 was allowed and predicting no change gives 0.44. That supports a large change's direction, and not its size. The other quantities are unchecked. Measured with Y alone, in other stacks: −0.14 V for 0.1 nm of its oxide, and −0.22 V for 0.7 nm (Zheng et al., IEEE Transactions on Electron Devices, 2022). No measured shift was compared for Zr.", "limits": "There is no silicon channel, gate metal or fixed charge, and the layer was put at the interface by hand. The potentials have no explicit long-range electrostatics. PET-MAD's energies favour large dipoles more than r²SCAN's do, so it probably exaggerates differences between layers. The slab's free faces can set its gap. The melt's height is fixed by an assumed volume for each oxide, which the added thickness mostly repeats.", "note": "This is one small glass. Its step scatters from glass to glass by 0.6 to 1.2 V, depending on the layer, so only the mean of many is a prediction. A state's shares are as the DFT code divides it among the atoms, and another division would give other shares.", "zero_of_the_shifts": "The blank only adds HfO₂ to HfO₂, which should shift nothing, yet its vacuum step lies 0.26 ± 0.05 V from that of the stack with no layer, for an unknown cause. So the zero of these shifts is unsure by about that much, and those from the blank were mostly more negative than the measured ones. This layer's mean shift is negative from the blank and positive from the stack with no layer, so the calculation doesn't show which way it moves a threshold.", "threshold_shift_of_all_cells_V": {"mean": -0.12, "standard_error": 0.061, "cells": 127, "mean_from_the_stack_with_no_layer": 0.141}, "r2SCAN": {"vacuum_step_hafnia_less_silica_eV": -1.846, "slab_gap_eV": 4.013, "highest_filled_state_shares": {"O": 0.96, "Si": 0.02, "Hf": 0.0, "Zr": 0.01, "Y": 0.01}, "lowest_empty_state_shares": {"O": 0.4, "Si": 0.0, "Hf": 0.59, "Zr": 0.0, "Y": 0.0}, "threshold_shift_V": 0.219, "largest_force_left_eV_per_angstrom": 0.115, "dopants": {"Y": {"effective_coordination_number": 5.17, "oxygen_bond_angstrom": 2.243, "share_of_its_oxygens_on_Si": 0.6, "share_of_its_oxygens_on_Hf": 0.4}, "Zr": {"effective_coordination_number": 4.7, "oxygen_bond_angstrom": 2.049, "share_of_its_oxygens_on_Si": 0.56, "share_of_its_oxygens_on_Hf": 0.41}}, "Si_O_Si_bridges": 39, "oxygens_on_one_Si": 18, "O_O_bonds": 0}, "structure_from_the_learned_potentials": {"cell_angstrom": [10.5, 10.5, 29.0], "elements": "O O O Si O Si Si Si O O O O O O Si O Si Si O O O O O O Si O Si O O Si Si Si O Si O O O Si Si O O O O O O O O Si O O O Si O Si O O O O O O Si O Si O Si O Si O Si O Si O O O O O O O Hf O O O O O O Hf Hf Hf O Hf O Hf O O Hf O O O O O O O O O O Hf O O Hf O O O O Hf O Hf Hf O O O O Hf O Hf O O Hf O O O Hf Hf O O Hf Hf Hf Hf O Hf Hf O O Hf Zr Y O O O O O O O O Y O O O O O Zr Zr Zr O O Zr Zr", "tags": "10100011111111100111100011000101010111110011101110101110000000100111000011211211212212221111122212121121122211221111222221211221111121222221222111111111111111111111111", "positions_angstrom": [[6.218, 7.145, 11.483], [4.009, 0.845, 5.703], [10.363, 9.183, 12.237], [4.506, 9.771, 5.818], [3.148, 3.468, 6.17], [2.521, 4.906, 6.766], [3.292, 4.813, 9.725], [9.346, 2.924, 9.156], [7.137, 1.741, 12.474], [10.204, 4.568, 11.785], [8.622, 4.89, 16.727], [10.441, 5.381, 14.334], [1.843, 4.93, 10.435], [0.787, 3.849, 16.356], [7.05, 2.711, 11.149], [4.399, 2.02, 8.063], [7.486, 9.611, 6.009], [4.483, 2.002, 9.658], [5.128, 9.984, 12.392], [3.813, 0.688, 10.334], [7.798, 9.087, 12.279], [7.993, 0.663, 5.868], [10.472, 0.589, 6.252], [8.596, 8.468, 5.595], [7.879, 1.283, 13.839], [8.507, 2.674, 10.484], [9.773, 7.464, 6.15], [3.448, 8.718, 5.106], [9.188, 4.302, 8.28], [4.7, 9.924, 10.841], [3.411, 1.947, 6.765], [9.544, 5.447, 12.967], [0.634, 7.739, 5.261], [3.07, 7.5, 13.77], [2.069, 1.305, 7.423], [2.019, 10.269, 12.143], [9.186, 6.857, 12.292], [9.054, 8.354, 11.684], [0.867, 3.776, 11.017], [2.944, 8.887, 14.66], [2.666, 6.396, 6.058], [0.243, 10.16, 8.648], [9.115, 8.404, 10.051], [3.703, 3.315, 10.139], [2.253, 1.978, 17.728], [9.349, 5.873, 6.078], [5.933, 9.836, 9.752], [1.384, 8.834, 11.683], [1.173, 8.318, 10.135], [8.902, 1.745, 8.146], [6.014, 2.044, 10.12], [9.834, 4.478, 6.791], [4.301, 5.825, 10.446], [2.027, 2.769, 16.298], [0.368, 2.921, 9.724], [1.863, 9.152, 6.946], [10.144, 7.732, 7.727], [6.03, 9.548, 5.236], [9.42, 3.087, 5.986], [0.948, 4.583, 6.94], [9.185, 1.55, 6.546], [3.348, 5.159, 8.124], [5.095, 7.216, 10.308], [7.209, 9.273, 7.572], [2.166, 7.961, 5.832], [6.685, 4.25, 11.322], [10.417, 8.618, 9.098], [8.214, 4.637, 13.5], [1.078, 0.036, 7.308], [4.611, 9.432, 7.415], [5.838, 8.989, 8.37], [5.655, 7.423, 8.758], [5.763, 8.755, 15.568], [2.96, 7.789, 19.948], [1.524, 4.439, 23.841], [3.298, 9.663, 18.069], [8.61, 6.516, 19.012], [3.963, 0.93, 23.891], [9.618, 0.701, 18.614], [5.522, 4.539, 20.222], [1.559, 2.693, 21.885], [7.925, 4.166, 19.573], [1.523, 0.939, 23.838], [6.776, 7.934, 23.842], [0.357, 0.915, 20.284], [5.401, 4.434, 22.368], [0.153, 4.436, 22.366], [8.069, 6.182, 23.466], [0.406, 4.448, 20.244], [6.565, 2.734, 19.795], [5.986, 10.188, 17.914], [1.923, 6.148, 19.679], [5.848, 6.254, 18.034], [3.966, 4.432, 23.892], [5.4, 0.932, 22.369], [9.214, 0.935, 23.894], [0.476, 6.03, 18.202], [1.561, 9.684, 21.884], [0.525, 9.703, 18.275], [9.217, 4.434, 23.891], [1.402, 2.672, 12.111], [0.419, 7.884, 20.104], [9.532, 2.687, 22.076], [2.047, 7.623, 12.514], [5.745, 4.689, 16.177], [8.067, 9.682, 23.467], [9.537, 9.687, 22.078], [4.284, 2.682, 22.078], [6.806, 9.827, 19.77], [2.866, 4.25, 19.353], [6.811, 6.185, 21.882], [9.535, 6.185, 22.072], [6.048, 7.992, 20.211], [4.345, 4.779, 17.797], [2.854, 0.974, 19.921], [9.58, 4.589, 18.591], [8.066, 2.684, 23.469], [4.286, 9.681, 22.076], [6.812, 9.679, 21.885], [6.776, 4.436, 23.838], [1.525, 7.933, 23.835], [4.155, 1.017, 18.379], [1.562, 6.181, 21.879], [9.919, 7.925, 18.129], [5.259, 2.771, 18.206], [4.286, 6.182, 22.076], [0.15, 0.938, 22.368], [5.46, 0.911, 20.19], [3.377, 3.676, 16.224], [4.324, 0.882, 16.179], [1.933, 9.489, 19.758], [1.541, 2.624, 19.706], [9.217, 7.932, 23.888], [8.503, 9.364, 18.859], [0.153, 7.933, 22.363], [5.404, 7.932, 22.369], [2.817, 6.181, 23.464], [2.816, 2.684, 23.467], [3.966, 7.931, 23.892], [6.824, 6.145, 19.786], [2.817, 9.681, 23.466], [6.809, 2.683, 21.886], [6.773, 0.933, 23.838], [7.434, 9.791, 16.481], [4.012, 9.448, 16.192], [5.216, 2.861, 15.165], [7.377, 10.344, 14.454], [10.267, 2.665, 18.487], [8.862, 0.638, 16.76], [0.367, 7.681, 16.354], [4.023, 8.447, 10.585], [7.406, 2.358, 14.982], [7.93, 1.224, 19.622], [2.628, 6.286, 14.714], [9.321, 3.528, 15.148], [6.968, 6.747, 14.336], [2.912, 6.136, 17.569], [9.531, 1.492, 13.724], [1.752, 1.813, 14.981], [8.191, 7.979, 16.721], [1.028, 1.141, 13.203], [6.222, 8.615, 13.376], [1.266, 6.007, 16.063], [4.997, 4.057, 13.49], [4.602, 7.231, 13.364], [7.095, 6.203, 16.256], [6.167, 5.41, 12.833]]}, "structure_after_r2SCAN": {"cell_angstrom": [10.5, 10.5, 29.0], "elements": "O O O Si O Si Si Si O O O O O O Si O Si Si O O O O O O Si O Si O O Si Si Si O Si O O O Si Si O O O O O O O O Si O O O Si O Si O O O O O O Si O Si O Si O Si O Si O Si O O O O O O O Hf O O O O O O Hf Hf Hf O Hf O Hf O O Hf O O O O O O O O O O Hf O O Hf O O O O Hf O Hf Hf O O O O Hf O Hf O O Hf O O O Hf Hf O O Hf Hf Hf Hf O Hf Hf O O Hf Zr Y O O O O O O O O Y O O O O O Zr Zr Zr O O Zr Zr", "tags": "10100011111111100111100011000101010111110011101110101110000000100111000011211211212212221111122212121121122211221111222221211221111121222221222111111111111111111111111", "positions_angstrom": [[6.116, 7.256, 11.446], [4.009, 0.845, 5.703], [10.207, 9.331, 12.194], [4.506, 9.771, 5.818], [3.148, 3.468, 6.17], [2.521, 4.906, 6.766], [3.27, 4.814, 9.723], [9.316, 2.929, 9.154], [6.943, 1.809, 12.393], [10.112, 4.717, 11.643], [8.264, 5.044, 16.527], [10.219, 5.534, 14.204], [1.818, 4.943, 10.414], [0.465, 4.018, 16.216], [6.961, 2.747, 11.059], [4.399, 2.02, 8.063], [7.486, 9.611, 6.009], [4.435, 2.007, 9.642], [4.933, 9.983, 12.319], [3.714, 0.7, 10.265], [7.65, 9.214, 12.274], [7.993, 0.663, 5.868], [10.472, 0.589, 6.252], [8.596, 8.468, 5.595], [7.609, 1.38, 13.789], [8.456, 2.706, 10.474], [9.773, 7.464, 6.15], [3.448, 8.718, 5.106], [9.188, 4.302, 8.28], [4.573, 9.926, 10.759], [3.411, 1.947, 6.765], [9.384, 5.568, 12.803], [0.634, 7.739, 5.261], [2.897, 7.562, 13.714], [2.069, 1.305, 7.423], [1.877, 10.35, 12.093], [9.04, 6.992, 12.172], [8.892, 8.505, 11.624], [0.785, 3.837, 10.991], [2.763, 8.958, 14.586], [2.666, 6.396, 6.058], [0.243, 10.16, 8.648], [8.979, 8.554, 9.992], [3.681, 3.324, 10.147], [1.861, 2.152, 17.592], [9.349, 5.873, 6.078], [5.869, 9.833, 9.751], [1.227, 8.916, 11.66], [1.029, 8.317, 10.15], [8.902, 1.745, 8.146], [5.979, 2.009, 10.036], [9.834, 4.478, 6.791], [4.269, 5.836, 10.461], [1.687, 2.932, 16.152], [0.335, 2.924, 9.72], [1.863, 9.152, 6.946], [10.144, 7.732, 7.727], [6.03, 9.548, 5.236], [9.42, 3.087, 5.986], [0.948, 4.583, 6.94], [9.185, 1.55, 6.546], [3.348, 5.159, 8.124], [5.007, 7.252, 10.262], [7.209, 9.273, 7.572], [2.166, 7.961, 5.832], [6.533, 4.278, 11.158], [10.325, 8.649, 9.082], [8.055, 4.724, 13.276], [1.078, 0.036, 7.308], [4.611, 9.432, 7.415], [5.838, 8.989, 8.37], [5.655, 7.423, 8.758], [5.504, 8.753, 15.511], [2.506, 7.995, 19.796], [1.063, 4.651, 23.649], [2.892, 9.856, 17.94], [8.183, 6.717, 18.799], [3.502, 1.142, 23.698], [9.198, 0.912, 18.422], [5.075, 4.752, 19.997], [1.098, 2.904, 21.692], [7.49, 4.374, 19.386], [1.062, 1.151, 23.645], [6.315, 8.145, 23.649], [-0.091, 1.117, 20.105], [4.94, 4.645, 22.175], [-0.309, 4.647, 22.173], [7.608, 6.394, 23.273], [-0.041, 4.66, 20.06], [6.152, 2.931, 19.609], [5.549, 10.31, 17.739], [1.499, 6.337, 19.495], [5.426, 6.493, 17.871], [3.505, 4.644, 23.699], [4.939, 1.143, 22.176], [8.752, 1.147, 23.701], [0.062, 6.221, 18.008], [1.1, 9.895, 21.691], [0.097, 9.914, 18.1], [8.755, 4.646, 23.699], [1.207, 2.746, 12.141], [-0.027, 8.088, 19.915], [9.071, 2.898, 21.883], [1.849, 7.691, 12.487], [5.405, 4.843, 16.096], [7.606, 9.894, 23.274], [9.076, 9.899, 21.885], [3.823, 2.894, 21.886], [6.381, 10.026, 19.581], [2.436, 4.413, 19.229], [6.35, 6.396, 21.69], [9.074, 6.396, 21.88], [5.626, 8.199, 20.032], [3.985, 4.954, 17.681], [2.418, 1.175, 19.785], [9.151, 4.794, 18.405], [7.605, 2.896, 23.276], [3.824, 9.893, 21.883], [6.351, 9.89, 21.692], [6.314, 4.648, 23.646], [1.064, 8.144, 23.643], [3.717, 1.206, 18.233], [1.1, 6.392, 21.687], [9.554, 8.115, 17.901], [4.87, 2.928, 18.03], [3.825, 6.393, 21.883], [-0.312, 1.149, 22.176], [5.027, 1.105, 20.008], [3.046, 3.819, 16.1], [3.99, 1.018, 16.024], [1.497, 9.701, 19.583], [1.11, 2.828, 19.526], [8.756, 8.144, 23.696], [8.037, 9.565, 18.581], [-0.309, 8.145, 22.171], [4.943, 8.143, 22.176], [2.355, 6.393, 23.271], [2.354, 2.895, 23.274], [3.504, 8.143, 23.7], [6.406, 6.356, 19.595], [2.356, 9.892, 23.273], [6.348, 2.894, 21.693], [6.311, 1.144, 23.646], [7.101, 9.905, 16.398], [3.769, 9.572, 16.128], [4.915, 3.002, 15.072], [7.022, 10.473, 14.399], [9.838, 2.866, 18.293], [8.465, 0.829, 16.584], [0.106, 7.883, 16.182], [3.897, 8.456, 10.465], [7.122, 2.516, 14.87], [7.496, 1.414, 19.432], [2.431, 6.37, 14.676], [9.051, 3.66, 14.989], [6.756, 6.772, 14.19], [2.531, 6.289, 17.495], [9.26, 1.558, 13.687], [1.399, 1.918, 14.898], [7.932, 8.113, 16.5], [0.749, 1.156, 13.128], [6.044, 8.669, 13.318], [0.948, 6.168, 15.91], [4.805, 4.153, 13.363], [4.407, 7.295, 13.257], [6.731, 6.375, 16.119], [5.996, 5.449, 12.649]]}, "run_times": ["melt and quench of 2 cells with the learned potential PET-MAD, 64 runs (167 atoms): 2,131 to 6,857 s each on 4 vCPUs (AMD EPYC, Intel Xeon).", "r²SCAN relaxation, 127 runs (167 atoms): 118 to 1,053 s each on 16 vCPUs (AMD EPYC, Intel Xeon).", "HSE06 single point, 4 runs (167 atoms): 379 to 1,100 s each on 16 vCPUs (AMD EPYC)."]}